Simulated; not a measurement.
{"formula": "Cd4MnS5", "space_group": "R3m", "property": "orbital make-up of the electronic states", "method": {"name": "r²SCAN+rVV10, with Löwdin's projections of the states", "program": "our DFT code", "known_error": "In our tests on 61 crystals, our DFT code and VASP agreed within 0.05 eV on a centre and 1 point on a share nine times in ten, but another choice of orbitals often changes a share by 10 to 60% of itself, and typically moves a centre by 0.1 eV, or by 0.3 for an early metal's d and 0.7 for a metal's p."}, "notes": ["Our DFT code projects the states on free atoms' orbitals, made orthogonal by Löwdin's method, and our own script averages over energy, so counts and shares are approximate.", "A shell's centre is the mean energy of the middle 80% of its filled states, over all its element's atoms, and its marks are the means around their 10% and 90% points. Its count includes its share of the bonds, so a formally empty shell has one too.", "In our tests against measurement (in arXiv:1505.05245 and arXiv:2007.11150), r²SCAN put the d states of Zn and Cd 1.6 to 3.2 eV too high.", "Energies are from the valence-band top, and states are counted down to −12 eV, or −17 for Cd 4d and S 3p. A shell may have gaps between its marks, so its centre is a mean and needn't be a level. Weight in a distant band can pull a mark far out, and the centre too.", "The shares of the highest filled and the lowest empty state are means over any states that are degenerate with them. Those within 0.3 eV can differ, since a flatter band nearby can outweigh that state.", "The remaining notes are on the crystal's structure and ground state.", "Without a U, the gap in r²SCAN+rVV10 of a compound with moments on an open d shell can be several times too narrow.", "r²SCAN+rVV10 can choose the wrong magnetic order, or give one to a crystal that really has none."], "caution": "Some of these results are doubtful; see the notes after them.", "structure": {"cell": {"a": 4.093, "c": 50.169}, "sites": [["Cd", "3a", 0, 0, 0], ["Cd", "3a", 0, 0, 0.1972], ["Cd", "3a", 0, 0, 0.4013], ["Cd", "3a", 0, 0, 0.5987], ["Mn", "3a", 0, 0, 0.8003], ["S", "3a", 0, 0, 0.1466], ["S", "3a", 0, 0, 0.3509], ["S", "3a", 0, 0, 0.5482], ["S", "3a", 0, 0, 0.7524], ["S", "3a", 0, 0, 0.9496]], "relaxed_in": "r²SCAN+rVV10", "starting_structure": "a calculated one from the Materials Project"}, "values": {"filled_shells": {"Cd 4d": {"electrons_per_atom": 10.0, "centre_eV": -7.78, "lower_mark_eV": -8.1, "upper_mark_eV": -7.1}, "Mn 3d": {"electrons_per_atom": 5.3, "centre_eV": -2.27, "lower_mark_eV": -3.7, "upper_mark_eV": -0.5}, "S 3p": {"electrons_per_atom": 5.2, "centre_eV": -2.35, "lower_mark_eV": -4.9, "upper_mark_eV": -0.8}}, "shares_within_0.3_eV_of_the_valence_band_top_percent": {"S 3p": 64, "Mn 3d": 29, "Cd 4d": 3, "the rest": 4}, "shares_within_0.3_eV_of_the_conduction_band_bottom_percent": {"S 3p": 9, "Mn 3d": 1, "the rest": 90}, "shares_of_the_highest_filled_state_percent": {"S 3p": 69, "Mn 3d": 24, "Cd 4d": 4, "the rest": 3}, "shares_of_the_lowest_empty_state_percent": {"S 3p": 3, "the rest": 97}}, "ground_state": {"method": "r²SCAN+rVV10", "program": "our DFT code", "energy_above_hull_meV_per_atom": 13, "magnetic_order": "antiferromagnetic"}, "notes_on_the_results": {"notes": ["The rest of the states lies in shells that aren't named, such as most elements' outer s, or in no orbital, as between the atoms. At the conduction-band bottom it is so large that the named shells are a poor description. Most metals' empty p shells aren't projected on, so their neighbours' counts and shares take in part of that weight.", "The remaining notes are on the crystal's structure and ground state.", "Another structure of this formula, one from the Materials Project in space group Cm, lies 6 meV per atom below the crystal.", "A non-collinear magnetic order, of which none was calculated, is likely to be lower.", "In its magnetic order, a distortion shifts atoms by up to 0.01 Å, which is averaged out in the structure that is given."]}, "run_times": {"this_property": ["Our DFT code, r²SCAN+rVV10 single point with density of states (40 atoms, 4×4×4 k-mesh, 392-point k-mesh for the density of states, spin-polarised): 17 min on 16 vCPUs (Intel Xeon)."]}}